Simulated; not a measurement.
{"formula": "Tl2AgVBr6", "space_group": "P-1", "property": "magnetic ground state among collinear orders", "method": {"name": "r²SCAN+U+rVV10 (U = 1 eV on V)", "program": "dft", "known_error": "On oxides and halides with a U in our tests, it told rightly whether a magnet has a net moment or is an antiferromagnet in 158 of 184, missed measured ordered moments by 0.3 μB on average, and gave an order to 10 of 11 that really have none. Its competing phases and elements may have used any of our builds. Put on one zero, their energies agreed within 0.13 meV per atom in nine of ten, but about one magnetic run in fifty ended in another state."}, "notes": ["The moments are spins alone, and a site's is that within a sphere whose radius is about 0.4 of its atom's shortest bond.", "The values with spin–orbit coupling rest on a further run, with no atom moved and the spins started along c. All the others leave it out.", "In our tests on five chlorides and bromides, the gap in r²SCAN with a U was up to 1.5 eV too narrow."], "caution": "Some of these results are doubtful; see the notes after them.", "values": {"magnetic_order": "antiferromagnetic", "kind_of_order_is_decided_in_this_method": false, "net_moment_μB_per_formula_unit": 0.0, "site_moments_μB": {"V": [1.86, -1.86]}, "with_spin_orbit": {"sizes_of_spin_moments_μB": {"V": 1.86}}, "without_it_on_the_same_k_points": {"sizes_of_spin_moments_μB": {"V": 1.86}}, "list_of_orders": [{"order": "the ground state's order (spins opposed in all of the V–V pairs at 7.27 Å, none at 7.31 Å and all at 7.41 Å)", "energy_meV_per_magnetic_atom": -0.6}, {"order": "spins opposed in all of the V–V pairs at 7.27 Å, none at 7.31 Å and none at 7.41 Å", "energy_meV_per_magnetic_atom": -0.1}, {"order": "spins opposed in none of the V–V pairs at 7.27 Å, all at 7.31 Å and half at 7.41 Å", "energy_meV_per_magnetic_atom": -0.1}, {"order": "parallel spins", "energy_meV_per_magnetic_atom": 0}]}, "structure": {"cell": {"a": 7.305, "b": 7.27, "c": 7.407, "alpha": 117.47, "beta": 119.58, "gamma": 90.49}, "sites": [["Tl", "2i", 0.2597, 0.7437, 0.4994], ["Ag", "1a", 0, 0, 0], ["V", "1e", 0.5, 0.5, 0], ["Br", "2i", 0.1964, 0.6733, 0.9854], ["Br", "2i", 0.2887, 0.2872, 0.5291], ["Br", "2i", 0.3006, 0.1849, 0.965]], "relaxed_in": "r²SCAN+U+rVV10 (U = 1 eV on V)", "starting_structure": "a calculated one from the Alexandria database"}, "ground_state": {"method": "r²SCAN+U+rVV10", "program": "dft", "energy_above_hull_meV_per_atom": 17}, "notes_on_the_results": {"notes": ["By their coarse meshes of k-points, the list's energies can be several meV off.", "The magnetic order is undecided, since the lowest states are too close to rank with confidence. One of them has a net moment of 2.0 μB per formula unit, and the values are for another. Spins are opposed in all of the V–V pairs at 7.27 Å and in none at 7.31 Å. The spins form alternating (0 1 −1) layers, 5.9 Å apart. With its spins parallel, the net moment is 2.00 μB per formula unit, which counts the spin outside the spheres too. The spins lie 7.3 Å or more apart and hardly couple, so they would be paramagnetic at all but the lowest temperatures.", "This is the lowest state found from nine collinear starts. The list's distances and energies, per V, are from rougher runs with fewer k-points, on the structure relaxed from parallel spins. With the full k-points, and relaxed only where that promised a gain, this state lies 0.4 meV per V below parallel spins. Relaxing this order promised next to no gain, so its structure is the one to which the parallel start relaxed. The gap depends on the order: in r²SCAN+U+rVV10 and on the same k-points, another state, with a net moment of 2.0 μB per formula unit, has a gap that is 0.16 eV narrower. In the rougher runs, an opposed order at +0.6 meV per V has a gap in r²SCAN+U+rVV10 that is 0.23 eV wider than parallel spins'. The list leaves out further states, from +0.2 up.", "The electrons with a U may settle in several states, and this is the lowest that a search found in this cell."]}}